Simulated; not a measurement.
{"formula": "Ta2O5", "space_group": "C2/m", "property": "infrared spectrum", "method": {"name": "r²SCAN+rVV10, from the harmonic vibrations at Γ and the Born charges, with the response to a field in r²SCAN", "program": "dft", "known_error": "In our tests of r²SCAN on 200 measured infrared and Raman lines of 41 crystals, half of the frequencies were within 1.6% and nine in ten within 7%, soft ones worst, but no intensity was compared with a measurement."}, "notes": ["By symmetry, the optical modes are 20Ag + 10Bg, seen in Raman spectra alone; and 10Au + 20Bu, seen in infrared spectra alone.", "Only a few kinds of bond are examined in naming a mode's motion, so it may also stretch others.", "The lines are at their harmonic, transverse frequencies. Stability away from Γ wasn't calculated. Intensities are areas, averaged over directions and for a mole of the formula as it's written. A relative one has the largest as 100, and is null where symmetry forbids the line. Brackets give the direction of the field that is absorbed. Only the main shares of the kinetic energy are given.", "The values leave out spin–orbit coupling.", "The remaining notes are on the crystal's structure and ground state.", "The gap in r²SCAN+rVV10 is typically 20 to 30% too narrow, by our tests."], "caution": "The crystal's structure or ground state is in some doubt; see the notes after the results.", "structure": {"cell": {"a": 38.951, "b": 3.83, "c": 3.868, "beta": 90.11}, "sites": [["Ta", "4i", 0.0487, 0, 0.0242], ["Ta", "4i", 0.2847, 0, 0.0279], ["Ta", "4i", 0.382, 0, 0.0299], ["O", "2a", 0, 0, 0], ["O", "4i", 0.0499, 0, 0.5059], ["O", "4i", 0.1049, 0, 0.9948], ["O", "4i", 0.2284, 0, 0.9971], ["O", "4i", 0.2834, 0, 0.51], ["O", "4i", 0.3333, 0, 0.0074], ["O", "4i", 0.3832, 0, 0.5119], ["O", "4i", 0.4383, 0, 0.0009]], "relaxed_in": "r²SCAN+rVV10", "starting_structure": "a calculated one from the Materials Project"}, "values": {"infrared_active_lines": 30, "strongest_line_cm-1": 595, "its_intensity_km_per_mol": 3746, "total_intensity_km_per_mol": 15174, "highest_polar_longitudinal_frequency_cm-1": 1016, "lines": [{"frequency_cm-1": 22, "symmetry": "Au (∥ b)", "relative_intensity": 0, "raman_active": false, "kinetic_energy": "Ta 77%, O 23%"}, {"frequency_cm-1": 22, "symmetry": "Bg", "relative_intensity": null, "raman_active": true, "kinetic_energy": "Ta 77%, O 23%"}, {"frequency_cm-1": 39, "symmetry": "Bu (⊥ b)", "relative_intensity": 0, "raman_active": false, "kinetic_energy": "Ta 90%"}, {"frequency_cm-1": 39, "symmetry": "Ag", "relative_intensity": null, "raman_active": true, "kinetic_energy": "Ta 90%"}, {"frequency_cm-1": 51, "symmetry": "Bu (⊥ b)", "relative_intensity": 0, "raman_active": false, "kinetic_energy": "Ta 96%"}, {"frequency_cm-1": 51, "symmetry": "Ag", "relative_intensity": null, "raman_active": true, "kinetic_energy": "Ta 97%"}, {"frequency_cm-1": 54, "symmetry": "Ag", "relative_intensity": null, "raman_active": true, "kinetic_energy": "Ta 96%"}, {"frequency_cm-1": 88, "symmetry": "Au (∥ b)", "relative_intensity": 0, "raman_active": false, "kinetic_energy": "Ta 65%, O 35%"}, {"frequency_cm-1": 88, "symmetry": "Bg", "relative_intensity": null, "raman_active": true, "kinetic_energy": "Ta 65%, O 35%"}, {"frequency_cm-1": 97, "symmetry": "Au (∥ b)", "relative_intensity": 13, "raman_active": false, "kinetic_energy": "O 97%"}, {"frequency_cm-1": 108, "symmetry": "Bg", "relative_intensity": null, "raman_active": true, "kinetic_energy": "Ta 99%"}, {"frequency_cm-1": 116, "symmetry": "Bu (⊥ b)", "relative_intensity": 0, "raman_active": false, "kinetic_energy": "Ta 80%, O 20%"}, {"frequency_cm-1": 116, "symmetry": "Ag", "relative_intensity": null, "raman_active": true, "kinetic_energy": "Ta 81%, O 19%"}, {"frequency_cm-1": 129, "symmetry": "Au (∥ b)", "relative_intensity": 0, "raman_active": false, "kinetic_energy": "O 64%, Ta 36%"}, {"frequency_cm-1": 129, "symmetry": "Bg", "relative_intensity": null, "raman_active": true, "kinetic_energy": "O 64%, Ta 36%"}, {"frequency_cm-1": 161, "symmetry": "Au (∥ b)", "relative_intensity": 0, "raman_active": false, "kinetic_energy": "O 87%"}, {"frequency_cm-1": 161, "symmetry": "Bg", "relative_intensity": null, "raman_active": true, "kinetic_energy": "O 87%"}, {"frequency_cm-1": 180, "symmetry": "Bu (⊥ b)", "relative_intensity": 32, "raman_active": false, "kinetic_energy": "O 87%"}, {"frequency_cm-1": 182, "symmetry": "Bg", "relative_intensity": null, "raman_active": true, "kinetic_energy": "O 100%"}, {"frequency_cm-1": 192, "symmetry": "Bu (⊥ b)", "relative_intensity": 58, "raman_active": false, "kinetic_energy": "O 69%, Ta 31%"}, {"frequency_cm-1": 201, "symmetry": "Ag", "relative_intensity": null, "raman_active": true, "kinetic_energy": "Ta 56%, O 44%"}, {"frequency_cm-1": 205, "symmetry": "Bu (⊥ b)", "relative_intensity": 26, "raman_active": false, "kinetic_energy": "O 59%, Ta 41%"}, {"frequency_cm-1": 210, "symmetry": "Au (∥ b)", "relative_intensity": 20, "raman_active": false, "kinetic_energy": "O 88%"}, {"frequency_cm-1": 217, "symmetry": "Ag", "relative_intensity": null, "raman_active": true, "kinetic_energy": "O 67%, Ta 33%"}, {"frequency_cm-1": 220, "symmetry": "Au (∥ b)", "relative_intensity": 0, "raman_active": false, "kinetic_energy": "O 95%"}, {"frequency_cm-1": 221, "symmetry": "Bg", "relative_intensity": null, "raman_active": true, "kinetic_energy": "O 95%"}, {"frequency_cm-1": 222, "symmetry": "Bu (⊥ b)", "relative_intensity": 0, "raman_active": false, "kinetic_energy": "O 91%"}, {"frequency_cm-1": 224, "symmetry": "Ag", "relative_intensity": null, "raman_active": true, "kinetic_energy": "O 88%"}, {"frequency_cm-1": 255, "symmetry": "Bu (⊥ b)", "relative_intensity": 0, "raman_active": false, "kinetic_energy": "O 85%"}, {"frequency_cm-1": 255, "symmetry": "Ag", "relative_intensity": null, "raman_active": true, "kinetic_energy": "O 86%"}, {"frequency_cm-1": 265, "symmetry": "Ag", "relative_intensity": null, "raman_active": true, "kinetic_energy": "O 87%"}, {"frequency_cm-1": 268, "symmetry": "Bu (⊥ b)", "relative_intensity": 0, "raman_active": false, "kinetic_energy": "O 96%"}, {"frequency_cm-1": 275, "symmetry": "Ag", "relative_intensity": null, "raman_active": true, "kinetic_energy": "O 96%"}, {"frequency_cm-1": 280, "symmetry": "Bu (⊥ b)", "relative_intensity": 1, "raman_active": false, "kinetic_energy": "O 72%, Ta 28%"}, {"frequency_cm-1": 280, "symmetry": "Ag", "relative_intensity": null, "raman_active": true, "kinetic_energy": "O 64%, Ta 36%"}, {"frequency_cm-1": 282, "symmetry": "Ag", "relative_intensity": null, "raman_active": true, "kinetic_energy": "O 60%, Ta 40%"}, {"frequency_cm-1": 302, "symmetry": "Bu (⊥ b)", "relative_intensity": 0, "raman_active": false, "kinetic_energy": "O 99%"}, {"frequency_cm-1": 302, "symmetry": "Ag", "relative_intensity": null, "raman_active": true, "kinetic_energy": "O 100%"}, {"frequency_cm-1": 321, "symmetry": "Bu (⊥ b)", "relative_intensity": 1, "raman_active": false, "kinetic_energy": "O 100%"}, {"frequency_cm-1": 375, "symmetry": "Bu (⊥ b)", "relative_intensity": 34, "raman_active": false, "kinetic_energy": "O 95%", "motion": "stretches Ta–O"}, {"frequency_cm-1": 487, "symmetry": "Ag", "relative_intensity": null, "raman_active": true, "kinetic_energy": "O 98%", "motion": "stretches Ta–O"}, {"frequency_cm-1": 487, "symmetry": "Bu (⊥ b)", "relative_intensity": 0, "raman_active": false, "kinetic_energy": "O 98%", "motion": "stretches Ta–O"}, {"frequency_cm-1": 502, "symmetry": "Ag", "relative_intensity": null, "raman_active": true, "kinetic_energy": "O 95%", "motion": "stretches Ta–O"}, {"frequency_cm-1": 537, "symmetry": "Au (∥ b)", "relative_intensity": 0, "raman_active": false, "kinetic_energy": "O 97%", "motion": "stretches Ta–O"}, {"frequency_cm-1": 537, "symmetry": "Bg", "relative_intensity": null, "raman_active": true, "kinetic_energy": "O 97%", "motion": "stretches Ta–O"}, {"frequency_cm-1": 537, "symmetry": "Au (∥ b)", "relative_intensity": 68, "raman_active": false, "kinetic_energy": "O 97%", "motion": "stretches Ta–O"}, {"frequency_cm-1": 553, "symmetry": "Ag", "relative_intensity": null, "raman_active": true, "kinetic_energy": "O 88%", "motion": "stretches Ta–O"}, {"frequency_cm-1": 553, "symmetry": "Bu (⊥ b)", "relative_intensity": 6, "raman_active": false, "kinetic_energy": "O 87%", "motion": "stretches Ta–O"}, {"frequency_cm-1": 564, "symmetry": "Ag", "relative_intensity": null, "raman_active": true, "kinetic_energy": "O 99%", "motion": "stretches Ta–O"}, {"frequency_cm-1": 571, "symmetry": "Bu (⊥ b)", "relative_intensity": 0, "raman_active": false, "kinetic_energy": "O 99%", "motion": "stretches Ta–O"}, {"frequency_cm-1": 572, "symmetry": "Ag", "relative_intensity": null, "raman_active": true, "kinetic_energy": "O 99%", "motion": "stretches Ta–O"}, {"frequency_cm-1": 587, "symmetry": "Bu (⊥ b)", "relative_intensity": 0, "raman_active": false, "kinetic_energy": "O 99%", "motion": "stretches Ta–O"}, {"frequency_cm-1": 591, "symmetry": "Ag", "relative_intensity": null, "raman_active": true, "kinetic_energy": "O 99%", "motion": "stretches Ta–O"}, {"frequency_cm-1": 595, "symmetry": "Bu (⊥ b)", "relative_intensity": 100, "raman_active": false, "kinetic_energy": "O 99%", "motion": "stretches Ta–O"}, {"frequency_cm-1": 687, "symmetry": "Bg", "relative_intensity": null, "raman_active": true, "kinetic_energy": "O 99%", "motion": "stretches Ta–O"}, {"frequency_cm-1": 687, "symmetry": "Au (∥ b)", "relative_intensity": 0, "raman_active": false, "kinetic_energy": "O 99%", "motion": "stretches Ta–O"}, {"frequency_cm-1": 687, "symmetry": "Bg", "relative_intensity": null, "raman_active": true, "kinetic_energy": "O 99%", "motion": "stretches Ta–O"}, {"frequency_cm-1": 868, "symmetry": "Bu (⊥ b)", "relative_intensity": 43, "raman_active": false, "kinetic_energy": "O 99%", "motion": "stretches Ta–O"}, {"frequency_cm-1": 1013, "symmetry": "Ag", "relative_intensity": null, "raman_active": true, "kinetic_energy": "O 96%", "motion": "stretches Ta–O"}, {"frequency_cm-1": 1013, "symmetry": "Bu (⊥ b)", "relative_intensity": 0, "raman_active": false, "kinetic_energy": "O 96%", "motion": "stretches Ta–O"}]}, "ground_state": {"method": "r²SCAN+rVV10", "program": "dft", "energy_above_hull_meV_per_atom": 34, "magnetic_order": "none"}, "notes_on_the_results": {"notes": ["The Born charges, as means over directions and each element's atoms, are 7.59 for Ta and −3.04 for O. A line's dipole needn't follow from the mean Born charges, since their principal values run from −7.11 to −0.79 for O.", "The remaining notes are on the crystal's structure and ground state.", "The crystal's relaxation began in space group C2 with 21 atoms in the primitive cell, and ended within 0.03 Å of the higher symmetry of space group C2/m.", "The crystal's strongest bonds, judged by their lengths, formed layers before its relaxation, and now form a three-dimensional network.", "The crystal lies 34 meV per atom above another structure of this formula, one built by analogy with a form of Nb₂O₅, in space group C2/c."]}, "run_times": {"this_property": ["r²SCAN+rVV10 finite-difference Γ-point phonons with their ground state (21 atoms, 49 k-points): 2.7 min on 16 vCPUs (AMD EPYC).", "r²SCAN DFPT permittivity and Born charges with their ground state (21 atoms, 49 k-points, further k-points of its own for the field's response): 20 s on 16 vCPUs (AMD EPYC).", "Together these used 49 vCPU-minutes."]}}